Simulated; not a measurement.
{"formula": "SrCaIrZn", "space_group": "R3m", "property": "relaxed structure and formation energy", "method": {"name": "r²SCAN+rVV10", "program": "our DFT code", "known_error": "On layered crystals in our tests, it missed measured formation enthalpies by 0.08 eV per atom and volumes by 1.9% on average. Its competing phases and elements may have used any of our builds. Put on one zero, their energies agreed within 0.13 meV per atom in nine of ten, but about one magnetic run in fifty ended in another state."}, "notes": ["A learned potential took the relaxation's first steps, and DFT finished it. No distortion of lower symmetry was looked for, except any that an order of spins or orbitals brings, so the crystal may be unstable against one.", "The values with spin–orbit coupling rest on a further run, with no atom moved. All the others leave it out. In our tests on six compounds, our DFT code and VASP differed by 0.01 eV per atom on average in the coupling's effect on the formation energy.", "The hull is built from a list of measured and predicted phases of these elements, in the same method. Most of those were relaxed by a learned potential and then loosely by DFT, which in a few left the potential's cell as it was.", "In our tests the cohesive energies of 22 transition metals missed by 0.4 eV per atom on average, and a compound carries its elements' errors in proportion.", "The states at the Fermi level are averaged over about 0.1 eV.", "Our list of phases has no other structure of this formula, so none was compared."], "values": {"formation_energy_eV_per_atom": -0.31, "energy_above_hull_meV_per_atom": 56, "cohesive_energy_eV_per_atom": 3.67, "band_gap_eV": 0.0, "states_at_fermi_level_per_eV_per_atom": 0.77, "unenhanced_sommerfeld_coefficient_mJ_per_K2_per_mol_of_atoms": 1.81, "density_g_per_cm3": 5.37, "volume_Å3_per_atom": 29.78, "magnetic_order": "none", "formation_energy_with_spin_orbit_eV_per_atom": -0.29, "band_gap_with_spin_orbit_eV": 0.0, "states_at_fermi_level_with_spin_orbit_per_eV_per_atom": 0.79, "dimensions_of_bonding": 2, "is_polar": true, "nearest_neighbours_Å": {"Ir–Zn": 2.48, "Ca–Zn": 3.03, "Sr–Ir": 3.19}, "neighbours": {"Sr": "3 Ir at 3.19 Å and 3 Zn at 3.20 Å", "Ca": "3 Zn at 3.03 Å and 3 Ir at 3.04 Å", "Ir": "3 Zn at 2.48 Å, 3 Ca at 3.04 Å and 3 Sr at 3.19 Å", "Zn": "3 Ir at 2.48 Å, 3 Ca at 3.03 Å and 3 Sr at 3.20 Å"}, "shortest_distances_of_other_pairs_Å": {"Sr–Ca": 3.77}, "lowest_mixture_of_other_formulas": [{"formula": "Ca2IrZn3", "space_group": "P6_3/mmc", "share_of_atoms": 0.312, "formation_energy_eV_per_atom": -0.421, "structure_is_from": "Alexandria"}, {"formula": "Sr6Ir", "space_group": "Pnma", "share_of_atoms": 0.292, "formation_energy_eV_per_atom": -0.128, "structure_is_from": "Alexandria"}, {"formula": "Ca4Ir3Zn3", "space_group": "Cm", "share_of_atoms": 0.208, "formation_energy_eV_per_atom": -0.458, "structure_is_from": "our own calculations"}, {"formula": "Ca2Ir3Zn", "space_group": "Pmna", "share_of_atoms": 0.188, "formation_energy_eV_per_atom": -0.541, "structure_is_from": "our own calculations"}], "energy_above_that_mixture_meV_per_atom": 56}, "structure": {"cell": {"a": 4.29, "c": 22.424}, "sites": [["Sr", "3a", 0, 0, 0], ["Ca", "3a", 0, 0, 0.1683], ["Ir", "3a", 0, 0, 0.7564], ["Zn", "3a", 0, 0, 0.4236]], "relaxed_in": "r²SCAN+rVV10", "before_relaxation": {"source": "a calculated one from the Alexandria database", "space_group": "R3m", "cell": {"a": 4.374, "c": 22.108}, "sites": [["Sr", "3a", 0, 0, 0], ["Ca", "3a", 0, 0, 0.1683], ["Ir", "3a", 0, 0, 0.757], ["Zn", "3a", 0, 0, 0.424]]}}, "notes_on_the_results": {"notes": ["The strongest bonds, judged by their lengths, form layers, and the shortest contact between those is Sr–Ca at 4.45 Å.", "The formation energy is relative to fcc Sr (ferromagnetic in r²SCAN+rVV10, unlike the real metal; the moments lower that metal by about 8 meV per Sr atom), fcc Ca, fcc Ir and hcp Zn.", "No lower state came from starting with parallel or opposed spins."]}, "run_times": {"relaxation_and_ground_state": ["The learned potential PET-MAD, first guess at the structure, which DFT may not use (4 atoms): 12 s on 4 vCPUs (Intel Xeon).", "Our DFT code, r²SCAN+rVV10 single point, 6 runs: from 8 s (4 atoms, 256 k-points, light settings) to 27 s (8 atoms, 128 k-points, spin-polarised, light settings) on 4 vCPUs (AMD EPYC), summing to 88 s.", "Our DFT code, r²SCAN+rVV10 single point, 2 runs (8 atoms, 128 k-points, spin-polarised, light settings): 11 to 16 s each on 16 vCPUs (AMD EPYC).", "Our DFT code, r²SCAN+rVV10 relaxation (4 atoms, 392 k-points, 6 steps): 24 s on 4 vCPUs (AMD EPYC).", "Our DFT code, r²SCAN+rVV10 relaxation (4 atoms, 2,048 k-points, 5 steps): 26 s on 16 vCPUs (AMD EPYC).", "Our DFT code, r²SCAN+rVV10 single point with band energies (4 atoms, 400 k-points, bands at 229 k-points): 20 s on 4 vCPUs (AMD EPYC).", "Our DFT code, r²SCAN+rVV10 single point with density of states (4 atoms, 1,323 k-points): 11 s on 16 vCPUs (AMD EPYC).", "Our DFT code, r²SCAN+rVV10+SOC single point with density of states (4 atoms, 1,323 k-points): 20 s on 16 vCPUs (AMD EPYC).", "Together these used 32 vCPU-minutes."]}}